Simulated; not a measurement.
{"step": "Mo(EtCp)2* → Mo(cyclo[C(CH2CH2)CHCHCHCH])(EtCp)* + H*", "abbreviations": {"EtCp": "ethylcyclopentadienyl, C7H9"}, "face": "Mo(110)", "about": "Part of a network of reactions for the thermal atomic layer deposition of Mo on itself. The slab was cut from the crystal at rev-vdW-DF2's lattice (a = 3.149 Å), and is 6.7 Å thick, with its lowest 50% of atoms held. In rev-vdW-DF2's tests of this slab with Cl, CO and an adatom, a finer k-mesh than the energies' moved an energy of adsorption by up to 0.03 eV (1.5%), a wider cell (where the site was the same) by 0.02 eV (0.8%), and more held layers by 0.02 eV (0.9%), where the percentages are of those energies' mean size. ", "method": "Plane-wave PAW DFT in our DFT code. rev-vdW-DF2 made the structures and vibrations, from starts that learned potentials proposed, and r²SCAN+rVV10, optB88-vdW and RPBE are single points on those structures. optB88-vdW is close kin to rev-vdW-DF2, so their agreement shows little, and RPBE has no dispersion, so it binds large fragments too weakly. A star marks what is adsorbed. Each fragment is alone in its cell on a clean face, where a film that grows is crowded and rough. Energies are electronic, with no zero-point energy unless they say so. The slab is Mo100, with its lowest 50 atoms held, in a cell of 1.75 nm² by 25 Å, with a dipole correction. Its k-mesh is 2×2 shifted for structures and 3×3 for energies, which are extrapolated from a Gaussian smearing of 0.2 eV. Each energy had a search for lower electronic states. rev-vdW-DF2's also tested for a magnet, and the other methods have spin only where it found one. Wavenumbers are with the slab held still, so by the reduced mass the stretch of a bond to one of its atoms is too low, by up to about half where that atom is much the lighter. Reactants and products are each at their lowest found, and apart, from runs that aren't among those timed here. Atoms count as bonded within 1.22 times the sum of their covalent radii plus 0.1 Å, and hollows of different stacking aren't told apart.", "search": "The learned potential PET-MAD began 18 scans and 40 guesses with the bonds half made, and refined the lowest, which it also tried at 24 other places. Another learned potential climbed from 32 copies of the lowest tops. DFT tried 3 of the lowest paths, and a lower one may exist. Moves between sites and conformers are taken to be faster than the step. One calculator jumped between all these structures, which is the likely cause of any warning on its trajectory's energy.", "known_errors": ["Against 15 barriers of small molecules on Ru, Rh, Ir and NiAl, derived from measurements (three are those of functionals that match molecular beams, one of them RPBE), the mean absolute error was 0.41 eV (46% of the mean size) in rev-vdW-DF2, 0.50 (55%) in r²SCAN+rVV10, 0.35 (39%) in optB88-vdW and 0.16 (18%) in RPBE. On average rev-vdW-DF2 put the 7 from the gas 0.56 eV (77%) too low, the 5 splittings on the surface 0.29 eV (31%) too low and the 3 recombinations 0.28 eV (22%) too high. In rev-vdW-DF2, 29 differences between them of over 0.2 eV (0.87 on average) were 58% off, and 86% had the right sign. So rev-vdW-DF2 missed our pass mark (0.2 eV and 25%, with differences under 50% off and 85% right in sign). RPBE met it. Trends between faces are barely tested. No measured case had a halogen, a precursor or a large ligand, or was on Mo or a silicide.", "In all 26 whole reactions that were checked against tabulated enthalpies (of metal halides, carbonyls and RuO₄), all four methods put the way from the gaseous precursor to the film too far uphill, by a mean 1.6 to 1.9 eV a molecule (47% to 57% of the mean size). Their spread doesn't show this error, and how it's shared among the steps is unknown.", "A random 162 steps were searched again on PET-MAD alone, about three times as hard and from another seed. In rev-vdW-DF2 its top was over 0.1 eV lower (about 14% of a typical barrier) in 24, and that much higher in 11. Only 10 of the lower ones were converged saddles that lead to the products, and those were at most 0.5 eV lower.", "As a test of the program alone, VASP made r²SCAN+rVV10 single points on the same structures for 1099 steps of smaller fragments without spin. Its barriers differed from our DFT code's by a mean 0.004 eV (0.6% of their mean size), and by at most 0.03."], "outcome": "The top is a saddle that was converged on DFT's forces, with a negative curvature along its mode. DFT relaxations from its two sides gave the structures before and after it. Those could stop at 0.05 eV/Å, so either may be a shelf and no true minimum.", "top_above_the_reactants_eV": {"rev-vdW-DF2": 0.75, "r²SCAN+rVV10": 0.8, "optB88-vdW": 0.82, "RPBE": 0.92, "range": "0.17 eV, 21% of their mean size (0.07 eV without RPBE)"}, "reaction_energy_eV": {"rev-vdW-DF2": -0.44, "r²SCAN+rVV10": -0.55, "optB88-vdW": -0.25, "RPBE": 0.1, "range": "0.65 eV, 194% of their mean size (0.30 eV without RPBE)", "signs": "differ, but only by RPBE's"}, "rates": {"about": "By transition-state theory, at kT/h over the highest in free energy of the top and the two sides, with no tunnelling, diffusion or count of equivalent paths. Where two fragments meet, a constant is per site, and is to be multiplied by both coverages. The adsorbate's atoms vibrate harmonically on a rigid slab, with imaginary modes and those under 50 cm⁻¹ raised to that, which understates the entropy of what is loosely bound.", "°C": [200, 300, 400], "forward": {"rev-vdW-DF2_zero_point_change_to_the_top_eV": -0.17, "rev-vdW-DF2_prefactor_over_the_top_at_300_°C_per_s": "2.0e+12", "log10_rate_constant_per_s": {"rev-vdW-DF2": [6.2, 7.3, 8.1], "r²SCAN+rVV10": [5.6, 6.8, 7.7], "optB88-vdW": [5.4, 6.7, 7.5], "RPBE": [4.3, 5.8, 6.8], "range": [1.9, 1.5, 1.3], "range_without_RPBE": [0.8, 0.6, 0.6]}}, "backward": {"rev-vdW-DF2_zero_point_change_to_the_top_eV": 0.03, "rev-vdW-DF2_prefactor_over_the_top_at_300_°C_per_s": "3.6e+13", "log10_rate_constant_per_s": {"rev-vdW-DF2": [0.5, 2.9, 4.5], "r²SCAN+rVV10": [-1.2, 1.4, 3.2], "optB88-vdW": [1.8, 3.9, 5.4], "RPBE": [4.4, 6.1, 7.2], "range": [5.6, 4.7, 4.0], "range_without_RPBE": [3.0, 2.5, 2.2]}}}, "in_rev-vdW-DF2": {"apart": {"Mo(EtCp)2*": "Mo to 4 Mo; C to 1 Mo (×4); H to 1 Mo (×2); C to 2 Mo; C to 3 Mo", "Mo(cyclo[C(CH2CH2)CHCHCHCH])(EtCp)*": "Mo to 4 Mo; C to 1 Mo (×4); H to 1 Mo; C to 2 Mo (×7)", "H*": "H to 3 Mo"}, "along_the_path": {"before": {"eV_against_the_top_on_the_structures_mesh": -0.75, "parting_C18–H19_Å": 1.1, "bonded": "Mo to 4 Mo; C to 1 Mo (×4); H to 1 Mo (×2); C to 2 Mo; C to 3 Mo"}, "top": {"eV_against_the_top_on_the_structures_mesh": 0.0, "parting_C18–H19_Å": 1.55, "bonded": "Mo to 4 Mo; C to 1 Mo (×6); H to 2 Mo; H to 1 Mo; C to 2 Mo (×2)"}, "after": {"eV_against_the_top_on_the_structures_mesh": -1.0, "parting_C18–H19_Å": 2.61, "bonded": "Mo to 4 Mo; C to 1 Mo (×5); H to 1 Mo (×2); C to 2 Mo (×3); H to 3 Mo"}}, "at_the_top": {"bonds_to_the_slab_Å": {"Mo1–Mo(s)": [2.56, 2.61, 2.71, 3.07], "C16–Mo(s)": [2.55], "C18–Mo(s)": [2.43], "H19–Mo(s)": [1.82, 2.13], "C22–Mo(s)": [2.69], "H23–Mo(s)": [2.14], "C25–Mo(s)": [2.4], "C26–Mo(s)": [2.18], "C28–Mo(s)": [2.32, 2.44], "C30–Mo(s)": [2.42, 2.56], "C32–Mo(s)": [2.25]}, "own_bonds_Å": {"C2–C6": 1.53, "Mo1–C9": 2.4, "C6–C9": 1.49, "Mo1–C10": 2.38, "C9–C10": 1.42, "Mo1–C12": 2.36, "C10–C12": 1.43, "Mo1–C14": 2.33, "C12–C14": 1.42, "Mo1–C16": 2.31, "C9–C16": 1.45, "C14–C16": 1.44, "C18–C22": 1.52, "C22–H23": 1.15, "C22–C25": 1.51, "Mo1–C26": 2.45, "C25–C26": 1.5, "Mo1–H27": 2.17, "C26–C28": 1.5, "C28–C30": 1.51, "C25–C32": 1.45, "C30–C32": 1.49}, "bader_charge_e": -1.53, "bader_charges_e": {"Mo1": 0.54, "C2": 0.03, "C6": 0.08, "C9": -0.09, "C10": -0.14, "C12": -0.14, "C14": -0.12, "C16": -0.26, "C18": -0.2, "C22": -0.0, "C25": -0.17, "C26": -0.33, "C28": -0.29, "C30": -0.29, "C32": -0.2}, "work_function_eV": {"clean": 4.84, "with_it": 3.79}, "d_band_centre_of_the_bonded_atoms_when_clean_eV": -0.2, "largest_move_of_a_slab_atom_Å": 0.19, "wavenumbers_cm-1": "1011i 48 57 76 83 99 121 130 148 156 168 202 214 225 240 262 279 293 316 317 321 351 394 420 426 479 503 521 562 574 585 631 684 695 709 727 757 758 796 801 804 836 843 863 874 874 911 921 942 955 959 971 982 1012 1021 1024 1039 1043 1064 1107 1124 1152 1157 1169 1186 1198 1199 1239 1275 1279 1317 1318 1348 1356 1366 1373 1379 1431 1436 1451 1494 1640 2400 2649 2667 2711 2827 2930 2936 2960 2983 2984 2999 3009 3037 3045 3112 3126 3138", "structure_Å": "Mo1 0.00 0.00 2.03; C2 -4.43 -0.09 3.97; H3 -4.68 0.84 3.44; H4 -5.31 -0.75 3.92; H5 -4.23 0.15 5.03; C6 -3.22 -0.78 3.33; H7 -3.02 -1.75 3.81; H8 -3.48 -1.04 2.28; C9 -1.99 0.07 3.36; C10 -0.89 -0.11 4.24; H11 -0.74 -0.97 4.89; C12 -0.02 1.03 4.15; H13 0.90 1.18 4.70; C14 -0.58 1.93 3.20; H15 -0.20 2.92 2.94; C16 -1.78 1.33 2.68; H17 -2.59 1.90 2.16; C18 0.63 -5.47 2.43; H19 -0.45 -6.02 1.48; H20 0.01 -5.96 3.19; H21 1.65 -5.87 2.55; C22 0.56 -3.95 2.60; H23 -0.42 -3.55 2.14; H24 0.36 -3.69 3.66; C25 1.75 -3.15 2.12; C26 1.79 -1.66 2.26; H27 1.31 -1.26 3.21; C28 3.23 -1.27 2.07; H29 3.59 -0.40 2.63; C30 4.06 -2.52 2.02; H31 4.95 -2.55 2.67; C32 3.10 -3.66 2.13; H33 3.38 -4.58 2.64; Mo(s) 1.71 -1.02 0.18; Mo(s) 0.80 1.53 0.07; Mo(s) -1.13 -1.13 0.03; Mo(s) -1.93 1.45 0.13; Mo(s) 0.75 -6.23 0.13; Mo(s) -1.97 -6.21 0.00; Mo(s) -0.15 -3.61 0.02; Mo(s) 2.58 -3.72 -0.06; Mo(s) 4.39 -1.14 0.06; Mo(s) 5.33 -3.61 0.08"}}, "notes": ["Whatever has over nine atoms other than H is in a wider cell than the rest. Each energy is taken against its own cell's clean slab."], "doubts": ["Some of these results are doubtful; see the notes after them."], "notes_on_the_results": {"doubts": ["Mo(EtCp)2* has a ring that lies on the slab, and holds its Mo by only one carbon, so it's well on the way to splitting.", "Mo(cyclo[C(CH2CH2)CHCHCHCH])(EtCp)* has a ring that lies on the slab, and holds its Mo by only one carbon, so it's well on the way to splitting."]}, "run_times": ["a search for a fragment's poses with the learned potential PET-MAD (133 atoms): 3,957 s on 16 vCPUs (Intel Xeon).", "a search for a step's saddles with the learned potential PET-MAD (133 atoms): 1,160 s on 16 vCPUs (AMD EPYC).", "rev-vdW-DF2 search for a saddle and its ends in our DFT code, with the learned potential PET-MAD choosing the steps, 2 runs (133 atoms): 1,270 to 5,057 s each on 16 vCPUs (AMD EPYC).", "rev-vdW-DF2 relaxation of a slab in our DFT code (100 atoms): 112 s on 16 vCPUs (AMD EPYC).", "rev-vdW-DF2 single point on a slab in our DFT code, with a search for lower electronic states, 2 runs (100 atoms): 64 to 610 s each on 16 vCPUs (AMD EPYC).", "r²SCAN+rVV10 single point on a slab in our DFT code, with a search for lower electronic states, 2 runs (100 to 133 atoms): 253 to 368 s each on 16 vCPUs (AMD EPYC, Intel Xeon).", "optB88-vdW single point on a slab in our DFT code, with a search for lower electronic states, 2 runs (100 to 133 atoms): 78 to 136 s each on 16 vCPUs (AMD EPYC).", "RPBE single point on a slab in our DFT code, with a search for lower electronic states, 2 runs (100 to 133 atoms): 63 to 124 s each on 16 vCPUs (AMD EPYC).", "searches for saddles and their ends with a learned potential, and not DFT (133 atoms): 24 s on one shared H100.", "a run of our DFT code that needed more memory (133 atoms): 1,210 s on 16 vCPUs (Intel Xeon).", "rev-vdW-DF2 single point on a slab in our DFT code, with a search for lower electronic states (133 atoms): 881 s on 32 vCPUs (Intel Xeon).", "rev-vdW-DF2 force constants of an adsorbate by finite differences in our DFT code, 6 runs (133 atoms): 1,255 to 7,306 s each on 16 vCPUs (AMD EPYC, Intel Xeon)."]}